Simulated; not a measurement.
{"formula": "Ba2In3Sn", "space_group": "Pmm2", "property": "Bader charges", "method": {"name": "r²SCAN, with Bader's analysis of the density", "program": "our DFT code", "known_error": "In our tests on over 100 crystals, our DFT code's and VASP's mean charges of an element differed by 0.01 e in the median, and by about 0.3 e at most, in perchlorates, where our DFT code's match a calculation with all the electrons."}, "notes": ["Sites are numbered by element in the order of the structure's list, and are given only where an element's atoms differ by 0.05 e or more.", "A Bader charge is not an oxidation state: in a salt it's usually smaller, and in an alloy it also counts how the atoms share the space.", "Our own script averages the atoms' charges, and gives any maximum of the density on a bond between two like atoms of a non-metal or metalloid to those atoms.", "Electrons between the atoms, as in an electride, count as an atom's unless the density has a maximum there.", "The values leave out spin–orbit coupling."], "values": {"mean_charges_e": {"Ba": 1.27, "In": -0.55, "Sn": -0.88}, "charges_of_unlike_sites_e": {"In1": -0.52, "In2": -0.6, "In3": -0.54}, "mean_basin_volumes_Å3": {"Ba": 31.7, "In": 36.9, "Sn": 41.1}}, "structure": {"cell": {"a": 4.893, "b": 5.2, "c": 8.453}, "sites": [["Ba", "1a", 0, 0, 0], ["Ba", "1c", 0.5, 0, 0.4918], ["In", "1b", 0, 0.5, 0.3349], ["In", "1b", 0, 0.5, 0.6663], ["In", "1d", 0.5, 0.5, 0.8235], ["Sn", "1d", 0.5, 0.5, 0.1597]], "relaxed_in": "r²SCAN", "starting_structure": "a calculated one from the Alexandria database"}, "ground_state": {"method": "r²SCAN", "program": "our DFT code", "energy_above_hull_meV_per_atom": 32, "magnetic_order": "none"}, "repeats": [{"of": "Bader's analysis", "report": ["The program critic2 divided VASP's r²SCAN density of our DFT code's structure among the atoms by Bader's method.", "Bader charges, in e, as each element's mean: Ba +1.26, In −0.55 and Sn −0.88.", "Where an element's atoms differ, their charges by site are: In1 −0.52, In2 −0.60 and In3 −0.54."]}], "run_times": {"this_property": ["Our DFT code, r²SCAN single point with Bader charges (6 atoms, 392 k-points): 49 s on 4 vCPUs (Intel Xeon)."]}}